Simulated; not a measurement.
{"series": "Permittivity and gap: a (hkl) superlattice of perovskite SrTiO₃ and SrHfO₃, with 1 and 1 planes of cations in turn, stress-free", "what_changes": "the layers' plane", "about": "These values are gathered from the members' own records, and the series may have further members that aren't given here. A pair of members is compared in the methods that have both. The methods disagree on it if two put it in opposite orders, each by more than any stated margin, and it's otherwise too close to tell if one is within that margin. Signs are counted likewise. A percentage is null where the mean size is within the margin. Agreement between methods doesn't show that they're right.", "quantities": [{"quantity": "1000 over the static permittivity normal to the layers", "methods_and_checks": ["DFT in VASP at 0 K, in small ordered cells, from structures that the learned potential PET-MAD proposed. Each functional has its own relaxations. A ferroelectric cell's permittivity is that of one frozen domain. So a dopant or strain that makes it more polar can lower it here, and yet raise it at room temperature, by bringing the Curie point nearer. No such permittivity has a check against measurements. Of the checks against measurements that bear on such cells, r²SCAN+rVV10 passed 2 and missed 2, as the members' records say. None was of a superlattice. Undoped SrTiO₃ is slightly ferroelectric here in r²SCAN+rVV10 and PBEsol, but not in the LDA, so a change that undoes this can raise its permittivity. The real crystal isn't polar even when cold, because of its ions' quantum motion, which is left out here."], "members": [{"member": "(001)", "note": "By formal charges, its ions' shifts give a polarisation in µC/cm² of 12.3 in r²SCAN+rVV10, 14.9 in PBEsol and 11.6 in the LDA. Its own record lists a doubt.", "r²SCAN+rVV10": 23.1, "PBEsol": 20.3, "LDA": 21.3}, {"member": "(110)", "note": "By formal charges, its ions' shifts give a polarisation in µC/cm² of 14.5 in r²SCAN+rVV10, 15.3 in PBEsol and 14.1 in the LDA. Its own record lists a doubt.", "r²SCAN+rVV10": 19.7, "PBEsol": 17.9, "LDA": 19.7}, {"member": "(111)", "r²SCAN+rVV10": 20.8, "PBEsol": 18.2, "LDA": 20.9}], "agreement": {"margin": 0.4, "all methods": {"on_each_member's_sign": {"agree": 3, "disagree": 0}, "on_each_pair's_order": {"agree": 1, "disagree": 0, "too_close_to_tell": 2}}, "PBEsol against r²SCAN+rVV10": {"on_each_member's_sign": {"agree": 3, "disagree": 0}, "on_each_pair's_order": {"agree": 2, "disagree": 0, "too_close_to_tell": 1}, "mean_difference": -2.4, "mean_absolute_difference_as_percent_of_the_mean_size": 11.3, "mean_absolute_difference_in_changes_between_members_as_percent_of_their_mean_size": 29.4}, "LDA against r²SCAN+rVV10": {"on_each_member's_sign": {"agree": 3, "disagree": 0}, "on_each_pair's_order": {"agree": 2, "disagree": 0, "too_close_to_tell": 1}, "mean_difference": -0.567, "mean_absolute_difference_as_percent_of_the_mean_size": 3.0, "mean_absolute_difference_in_changes_between_members_as_percent_of_their_mean_size": 55.9}}}, {"quantity": "1000 over the mean static permittivity", "methods_and_checks": ["DFT in VASP at 0 K, in small ordered cells, from structures that the learned potential PET-MAD proposed. Each functional has its own relaxations. A ferroelectric cell's permittivity is that of one frozen domain. So a dopant or strain that makes it more polar can lower it here, and yet raise it at room temperature, by bringing the Curie point nearer. No such permittivity has a check against measurements. Of the checks against measurements that bear on such cells, r²SCAN+rVV10 passed 2 and missed 2, as the members' records say. None was of a superlattice. Undoped SrTiO₃ is slightly ferroelectric here in r²SCAN+rVV10 and PBEsol, but not in the LDA, so a change that undoes this can raise its permittivity. The real crystal isn't polar even when cold, because of its ions' quantum motion, which is left out here."], "members": [{"member": "(001)", "note": "By formal charges, its ions' shifts give a polarisation in µC/cm² of 12.3 in r²SCAN+rVV10, 14.9 in PBEsol and 11.6 in the LDA. In the LDA a direction is too flat to resolve, so the value may be as low as 0. Its own record lists a doubt.", "r²SCAN+rVV10": 19.9, "PBEsol": 20.3, "LDA": 15.9}, {"member": "(110)", "note": "By formal charges, its ions' shifts give a polarisation in µC/cm² of 14.5 in r²SCAN+rVV10, 15.3 in PBEsol and 14.1 in the LDA. Its own record lists a doubt.", "r²SCAN+rVV10": 26.1, "PBEsol": 24.1, "LDA": 25.9}, {"member": "(111)", "r²SCAN+rVV10": 19.0, "PBEsol": 16.4, "LDA": 19.2}], "agreement": {"margin": 0.4, "all methods": {"on_each_member's_sign": {"agree": 3, "disagree": 0}, "on_each_pair's_order": {"agree": 2, "disagree": 1}}, "PBEsol against r²SCAN+rVV10": {"on_each_member's_sign": {"agree": 3, "disagree": 0}, "on_each_pair's_order": {"agree": 3, "disagree": 0}, "mean_difference": -1.4, "mean_absolute_difference_as_percent_of_the_mean_size": 7.7, "mean_absolute_difference_in_changes_between_members_as_percent_of_their_mean_size": 42.3}, "LDA against r²SCAN+rVV10": {"on_each_member's_sign": {"agree": 3, "disagree": 0}, "on_each_pair's_order": {"agree": 2, "disagree": 1}, "mean_difference": -1.33, "mean_absolute_difference_as_percent_of_the_mean_size": 6.8, "mean_absolute_difference_in_changes_between_members_as_percent_of_their_mean_size": 59.2}}}, {"quantity": "the permittivity between fields of ±1 MV/cm normal to the layers", "methods_and_checks": ["DFT in VASP at 0 K, in small ordered cells, from structures that the learned potential PET-MAD proposed. Each functional has its own relaxations. Of the checks against measurements that bear on such cells, r²SCAN+rVV10 passed none and missed 1, as the members' records say. None was of a superlattice."], "members": [{"member": "(001)", "note": "Its own record lists a doubt.", "r²SCAN+rVV10": 43.1, "PBEsol": 48.9, "LDA": 46.9}, {"member": "(110)", "note": "Its own record lists a doubt.", "r²SCAN+rVV10": 50.6, "PBEsol": 56.0, "LDA": 50.6}, {"member": "(111)", "r²SCAN+rVV10": 47.8, "PBEsol": 54.8, "LDA": 47.6}], "agreement": {"margin": 1.5, "all methods": {"on_each_member's_sign": {"agree": 3, "disagree": 0}, "on_each_pair's_order": {"agree": 1, "disagree": 0, "too_close_to_tell": 2}}, "PBEsol against r²SCAN+rVV10": {"on_each_member's_sign": {"agree": 3, "disagree": 0}, "on_each_pair's_order": {"agree": 2, "disagree": 0, "too_close_to_tell": 1}, "mean_difference": 6.07, "mean_absolute_difference_as_percent_of_the_mean_size": 12.9, "mean_absolute_difference_in_changes_between_members_as_percent_of_their_mean_size": 21.3}, "LDA against r²SCAN+rVV10": {"on_each_member's_sign": {"agree": 3, "disagree": 0}, "on_each_pair's_order": {"agree": 2, "disagree": 0, "too_close_to_tell": 1}, "mean_difference": 1.2, "mean_absolute_difference_as_percent_of_the_mean_size": 2.8, "mean_absolute_difference_in_changes_between_members_as_percent_of_their_mean_size": 53.3}}}, {"quantity": "the gap, in eV", "methods_and_checks": ["DFT in VASP at 0 K, in small ordered cells, from structures that the learned potential PET-MAD proposed. Each functional has its own relaxations, but for the hybrids and any G₀W₀, which are on the r²SCAN+rVV10 structures. Of the checks against measurements that bear on such cells, HSE06 passed 1 and missed none, as the members' records say. None was of a superlattice."], "members": [{"member": "(001)", "note": "Its own record lists a doubt.", "r²SCAN+rVV10": 2.88, "PBEsol": 2.59, "LDA": 2.32, "HSE06": 4.02, "dielectric-dependent hybrid": 4.27}, {"member": "(110)", "note": "Its own record lists a doubt.", "r²SCAN+rVV10": 3.28, "PBEsol": 2.87, "LDA": 2.91, "HSE06": 4.46, "dielectric-dependent hybrid": 4.75}, {"member": "(111)", "r²SCAN+rVV10": 3.22, "PBEsol": 2.81, "LDA": 2.84, "HSE06": 4.39, "dielectric-dependent hybrid": 4.58}], "agreement": {"margin": 0.02, "all methods": {"on_each_member's_sign": {"agree": 3, "disagree": 0}, "on_each_pair's_order": {"agree": 3, "disagree": 0}}, "PBEsol against r²SCAN+rVV10": {"on_each_member's_sign": {"agree": 3, "disagree": 0}, "on_each_pair's_order": {"agree": 3, "disagree": 0}, "mean_difference": -0.37, "mean_absolute_difference_as_percent_of_the_mean_size": 11.8, "mean_absolute_difference_in_changes_between_members_as_percent_of_their_mean_size": 30.0}, "LDA against r²SCAN+rVV10": {"on_each_member's_sign": {"agree": 3, "disagree": 0}, "on_each_pair's_order": {"agree": 3, "disagree": 0}, "mean_difference": -0.437, "mean_absolute_difference_as_percent_of_the_mean_size": 14.0, "mean_absolute_difference_in_changes_between_members_as_percent_of_their_mean_size": 47.5}, "HSE06 against r²SCAN+rVV10": {"on_each_member's_sign": {"agree": 3, "disagree": 0}, "on_each_pair's_order": {"agree": 3, "disagree": 0}, "mean_difference": 1.16, "mean_absolute_difference_as_percent_of_the_mean_size": 37.2, "mean_absolute_difference_in_changes_between_members_as_percent_of_their_mean_size": 10.0}, "dielectric-dependent hybrid against r²SCAN+rVV10": {"on_each_member's_sign": {"agree": 3, "disagree": 0}, "on_each_pair's_order": {"agree": 3, "disagree": 0}, "mean_difference": 1.41, "mean_absolute_difference_as_percent_of_the_mean_size": 45.0, "mean_absolute_difference_in_changes_between_members_as_percent_of_their_mean_size": 27.5}}}]}